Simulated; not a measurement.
{"formula": "NiZn5", "space_group": "P-62m", "property": "plasma frequency and Fermi velocity", "method": {"name": "r²SCAN", "program": "The DFT code and BoltzTraP2 26.3.1", "known_error": "In our tests on 28 metals, its plasma frequencies missed the measured ones by 13% in the median and were mostly too high, most of all in the magnets Fe and FeSn, at 1.7 and 2.6 times the measured."}, "notes": ["BoltzTraP2 interpolated the bands from 216 irreducible k-points. The sums over the Fermi surface are at 300 K, without spin–orbit coupling. The plasma frequency is Drude's, unscreened. All electrons are taken to have one mean free path λ, which isn't calculated. Correlations that make electrons heavier are left out."], "structure": {"cell": {"a": 4.636, "c": 4.199}, "sites": [["Ni", "1a", 0, 0, 0], ["Zn", "2c", "1/3", "2/3", 0], ["Zn", "3g", 0.322, 0, 0.5]], "relaxed_in": "r²SCAN", "starting_structure": "a calculated one from the Alexandria database"}, "values": {"plasma_frequency_eV": 7.51, "rms_fermi_velocity_1e5_m_per_s": 9.73, "resistivity_times_mean_free_path_1e-16_ohm_m2": 8.62, "lowest_plasma_frequency_eV": 7.38, "highest_plasma_frequency_eV": 7.78, "resistivity_times_mean_free_path_along_best_axis_1e-16_ohm_m2": 8.11, "resistivity_times_mean_free_path_along_worst_axis_1e-16_ohm_m2": 8.9}, "ground_state": {"method": "r²SCAN", "program": "dft", "energy_above_hull_meV_per_atom": 58, "magnetic_order": "none"}, "notes_on_the_results": {"notes": ["The plasma frequency is 7.38 eV in the ab plane and 7.78 along c, with a root mean square of 7.51. On their own k-mesh, these sums have 0.30 states per eV and atom at the Fermi level.", "The resistivity times λ is 8.90 × 10⁻¹⁶ Ω m² in the ab plane and 8.11 along c, with a harmonic mean of 8.62."]}, "run_times": {"this_property": ["r²SCAN single point with band energies, 3 runs (6 atoms, 810 k-points): from 15 s (bands at 84 k-points) to 26 s (bands at 320 k-points) on 4 vCPUs (AMD EPYC), summing to 66 s.", "BoltzTraP2, band interpolation and Boltzmann transport, 2 runs (6 atoms, 4 bands): 7 s (84 irreducible k-points) and 8 s (216 irreducible k-points) on 4 vCPUs (AMD EPYC).", "Together these used 5.4 vCPU-minutes."]}}